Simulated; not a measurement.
{"formula": "C2H10F4MoN2O2", "space_group": "P-1", "property": "Bader charges", "method": {"name": "r²SCAN+U+rVV10 (U = 2.7 eV on Mo), with Bader's analysis of the density", "program": "our DFT code", "known_error": "In our tests on over 100 crystals, our DFT code's and VASP's mean charges of an element differed by 0.01 e in the median, and by about 0.3 e at most, in perchlorates, where our DFT code's match a calculation with all the electrons."}, "notes": ["Sites are numbered by element in the order of the structure's list, and are given only where an element's atoms differ by 0.05 e or more.", "A Bader charge is not an oxidation state: in a salt it's usually smaller, and in an alloy it also counts how the atoms share the space.", "Our own script averages the atoms' charges, and gives any maximum of the density on a bond between two like atoms of a non-metal or metalloid to those atoms.", "The remaining notes are on the crystal's structure and ground state.", "In our tests on oxides, the gap in r²SCAN with a U missed measured ones by 0.5 eV on average, and was about as often too wide as too narrow."], "values": {"mean_charges_e": {"N": -1.16, "H": 0.35, "Mo": 2.96, "C": 0.3, "O": -0.89, "F": -0.73}, "charges_of_unlike_sites_e": {"H1": 0.09, "H2": 0.54, "H3": 0.09, "H4": 0.52, "H5": 0.49, "H6": 0.51, "H7": 0.51, "H8": 0.09, "H9": 0.52, "H10": 0.1, "O1": -0.92, "O2": -0.85, "F1": -0.77, "F2": -0.7, "F3": -0.78, "F4": -0.69}, "mean_basin_volumes_Å3": {"N": 12.2, "H": 3.7, "Mo": 8.8, "C": 7.7, "O": 17.8, "F": 15.1}}, "structure": {"cell": {"a": 5.76, "b": 7.662, "c": 8.447, "alpha": 95.13, "beta": 90.33, "gamma": 99.22}, "sites": [["N", "2i", 0.1105, 0.2521, 0.3543], ["N", "2i", 0.2331, 0.5832, 0.8313], ["H", "2i", 0.0234, 0.8844, 0.8622], ["H", "2i", 0.0518, 0.3065, 0.461], ["H", "2i", 0.1475, 0.9732, 0.6902], ["H", "2i", 0.1242, 0.4879, 0.7589], ["H", "2i", 0.1524, 0.6067, 0.9371], ["H", "2i", 0.1991, 0.3539, 0.2948], ["H", "2i", 0.2242, 0.1667, 0.3792], ["H", "2i", 0.3579, 0.7162, 0.6355], ["H", "2i", 0.3867, 0.5357, 0.8551], ["H", "2i", 0.4336, 0.8354, 0.8248], ["Mo", "2i", 0.3484, 0.7616, 0.2527], ["C", "2i", 0.0888, 0.8505, 0.7444], ["C", "2i", 0.2939, 0.7509, 0.7535], ["O", "2i", 0.3166, 0.9532, 0.366], ["O", "2i", 0.4542, 0.1714, 0.887], ["F", "2i", 0.0847, 0.6188, 0.3819], ["F", "2i", 0.0777, 0.7491, 0.1128], ["F", "2i", 0.3202, 0.4965, 0.1536], ["F", "2i", 0.4442, 0.3233, 0.606]], "relaxed_in": "r²SCAN+U+rVV10 (U = 2.7 eV on Mo)", "starting_structure": "a measured one from the Crystallography Open Database"}, "ground_state": {"method": "r²SCAN+U+rVV10", "program": "our DFT code", "energy_above_hull_meV_per_atom": 95, "magnetic_order": "none"}, "run_times": {"this_property": ["Our DFT code, r²SCAN+U+rVV10 single point with Bader charges (42 atoms, 112 k-points): 66 s on 16 vCPUs (Intel Xeon)."]}}